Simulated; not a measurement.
{"formula": "CrPd14Bi", "space_group": "P4/mmm", "property": "magnetocrystalline anisotropy and orbital moments", "method": {"name": "r²SCAN with spin–orbit coupling, in the projected form, by second variation, summed by tetrahedra", "program": "dft", "known_error": "On 20 ferromagnetic metals in our tests, given their measured structures and orders, it had the measured easy direction for 16 and the anisotropy constant within a factor of two for 10, but another order can reverse its sign. r²SCAN has no unique form for spins that can tilt. On 60 random magnets with small cells, in the DFT code but with smearing, older PAW data and coarser k-meshes, the spin–orbit part in its multicollinear form, which we trust less, differed from the projected form's by a median of 21%, and had the other sign for 6. In the projected form, second variation came within 10% of self-consistent runs for 56 of the 58 of those that had both."}, "notes": ["These values belong to the calculated collinear order, which may well not be the real one, and another order would have others.", "With so heavy an element, second variation can be a third off a self-consistent result.", "The anisotropy is for 0 K, and includes the dipolar energy. We haven't tested the orbital moments against measurements.", "An element's sites are numbered as they come in the structure.", "The remaining notes are on the crystal's structure and ground state.", "r²SCAN puts the magnetic metals Cr, Fe and Co too low in energy beside many of their compounds, so one that has been made can seem unstable, most of all where that element is among its competing phases.", "r²SCAN can give a metal moments that are too large, or that the real one lacks, and can choose the wrong order."], "caution": "The crystal's structure or ground state is in some doubt; see the notes after the results.", "structure": {"cell": {"a": 5.61, "c": 7.838}, "sites": [["Cr", "1a", 0, 0, 0], ["Pd", "1b", 0, 0, 0.5], ["Pd", "1d", 0.5, 0.5, 0.5], ["Pd", "2e", 0, 0.5, 0.5], ["Pd", "2f", 0, 0.5, 0], ["Pd", "8r", 0.2458, 0.2458, 0.2516], ["Bi", "1c", 0.5, 0.5, 0]], "relaxed_in": "r²SCAN", "starting_structure": "a calculated one from the Alexandria database"}, "values": {"anisotropy_constant_MJ_per_m3": 0.36, "anisotropy_energy_meV_per_magnetic_atom": 0.56, "easy_axis": "c", "direction_is_clear_of_the_k_point_error": true, "spin_magnetisation_T": 0.13, "orbital_moments_μB": {"spins along c": {"Cr": 0.024, "Pd1": 0.014, "Pd2": 0.026, "Pd3": 0.018, "Pd4": 0.011, "Pd5": 0.017}, "spins along a": {"Cr": 0.034, "Pd1": 0.008, "Pd2": 0.029, "Pd3": 0.016, "Pd4": 0.013, "Pd5": 0.016}}}, "ground_state": {"method": "r²SCAN", "program": "dft", "energy_above_hull_meV_per_atom": 25, "magnetic_order": "ferromagnetic", "kind_of_order_is_decided_in_this_method": false}, "notes_on_the_results": {"notes": ["Spin–orbit coupling is added to the collinear state by second variation. In r²SCAN the spin moments within atomic spheres are Cr 3.42, Pd1 0.07, Pd2 −0.22, Pd3 −0.11, Pd5 −0.06 μB.", "The easy axis is c. Spins at right angles to it, along a, cost 0.56 meV per magnetic atom more, so K = 0.365 MJ/m³, to within about 0.096 from the k-points and how they are summed.", "In meV per magnetic atom, the energy along a less that along c is made of +0.281 from spin–orbit coupling in second variation with smearing, +0.295 from removing the smearing and −0.014 from the dipolar fields between the atoms (without a sample's shape). Half the change in each element's spin–orbit energy is Cr +0.075, Pd +0.133, Bi +0.095. That splits what two elements cause together equally between them, and would add up to the first part if second order were exact. The shares leave out what removing the smearing adds, so they are at best a rough guide to which element causes the anisotropy.", "Orbital moments are means over a site's atoms, projected on orthogonalised (Löwdin) atomic orbitals, in second variation, and positive where parallel to the atom's spin.", "The anisotropy field 2|K|/M would be 6.8 T and the hardness 5.06, but no field, magnetic hardness or energy product is given as a value where μ₀M is under 0.2 T.", "The dipolar part is summed over the spin density of the run without spin–orbit coupling. It leaves out each atom's field on itself, taking an atom to be all the points that lie nearest to it.", "In its projected form, r²SCAN sees the spin density only along the direction that is being tested, so a tilt of the spins away from that direction has no exchange field.", "The finest k-mesh has 6,615 points. The directions' energies are summed on it by tetrahedra, which have no smearing but converge more slowly with the k-mesh. The density, the spin and orbital moments and the elements' shares have a Gaussian smearing of 0.1 eV. The PAW data and the cutoff, of 528 eV, are the defaults of the DFT code.", "The remaining notes are on the crystal's structure and ground state.", "The magnetic order is undecided, since the lowest states are too close to rank with confidence."]}, "run_times": {"this_property": ["r²SCAN single point (16 atoms, 245 k-points, spin-polarised): 32 s on 8 vCPUs (Intel Xeon).", "NumPy and SciPy, dipolar sum over the spin density: 7 s on 8 vCPUs (Intel Xeon).", "r²SCAN single point with force-theorem magnetic anisotropy, continued from the converged state, 2 runs (16 atoms, 245 k-points, spin-polarised): 6.1 min (1,960-point k-mesh for the non-self-consistent bands) and 13 min (6,615-point k-mesh for the non-self-consistent bands) on 8 vCPUs (Intel Xeon).", "Together these used 2.6 vCPU-hours."]}}